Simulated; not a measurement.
{"formula": "NaTlCl4", "space_group": "I4_1/a", "property": "electric field gradients and quadrupole couplings", "method": {"name": "r²SCAN+rVV10", "program": "dft", "known_error": "In our tests on 74 crystals, 83 quadrupole couplings of various elements lay typically 10% from the measured ones, and within 25% four times in five, though small ones can be far off."}, "notes": ["The gradients are for atoms at rest. Vzz is the tensor's principal value of largest size. A coupling is the size of eQVzz/h, for the isotope's tabulated quadrupole moment Q (Stone, IAEA, INDC(NDS)-0833, 2021).", "Spin–orbit coupling is left out, which can move the gradients at and beside Tl. In our tests it moved some heavy elements' by next to nothing, and Bi's in Bi₂Se₃ by over half.", "We haven't compared a gradient at Tl with measurement, so the known error doesn't cover it.", "The remaining notes are on the crystal's structure and ground state.", "The gap of a halide in r²SCAN+rVV10 is typically 25 to 35% too narrow, by our tests."], "caution": "The crystal's structure or ground state is in some doubt; see the notes after the results.", "values": {"sites": {"Na": {"Vzz_1e21_V_per_m2": 0.26, "asymmetry": 0.0, "isotope": "23Na", "quadrupole_coupling_size_MHz": 0.651, "highest_NQR_line_MHz": 0.325}, "Tl": {"Vzz_1e21_V_per_m2": 12.8, "asymmetry": 0.0}, "Cl": {"Vzz_1e21_V_per_m2": 19.9, "asymmetry": 0.09, "Vzz_axis": "towards a neighbouring Tl", "isotope": "35Cl", "quadrupole_coupling_size_MHz": 39.4, "highest_NQR_line_MHz": 19.7}}}, "structure": {"origin_choice": 2, "cell": {"a": 6.544, "c": 14.492}, "sites": [["Na", "4a", 0, 0.25, 0.125], ["Tl", "4b", 0, 0.25, 0.625], ["Cl", "16f", 0.1907, 0.0132, 0.2887]], "relaxed_in": "r²SCAN+rVV10", "starting_structure": "a calculated one from the Alexandria database"}, "ground_state": {"method": "r²SCAN+rVV10", "program": "dft", "energy_above_hull_meV_per_atom": 10, "magnetic_order": "none"}, "notes_on_the_results": {"notes": ["Among the atoms of Cl, Vzz lies along 4 different directions.", "By Löwdin's projections, Cl's p orbital along the axis of Vzz holds 1.60 electrons, and the two across it 1.93 each on average. These counts move charge from anions to cations, so they compare only between sites with like neighbours, and to about 0.03 electron. In our tests such counts followed large changes of a gradient, but not always those of about 10%.", "The remaining notes are on the crystal's structure and ground state.", "Learned potentials relaxed some other structures of this formula and put them higher, and DFT didn't calculate them, so one may still be lower."]}, "run_times": {"this_property": ["r²SCAN+rVV10 single point with electric field gradients (12 atoms, 128 k-points): 17 s on 4 vCPUs (Intel Xeon).", "r²SCAN+rVV10 single point (12 atoms, 128 k-points): 28 s on 4 vCPUs (Intel Xeon).", "Together these used 3.0 vCPU-minutes."]}}